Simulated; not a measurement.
{"formula": "Ba3Sr2Mg2Au4", "space_group": "P-3m1", "property": "Bader charges", "method": {"name": "r²SCAN+rVV10, with Bader's analysis of the density", "program": "our DFT code", "known_error": "In our tests on over 100 crystals, our DFT code's and VASP's mean charges of an element differed by 0.01 e in the median, and by about 0.3 e at most, in perchlorates, where our DFT code's match a calculation with all the electrons."}, "notes": ["Sites are numbered by element in the order of the structure's list, and are given only where an element's atoms differ by 0.05 e or more.", "A Bader charge is not an oxidation state: in a salt it's usually smaller, and in an alloy it also counts how the atoms share the space.", "Our own script averages the atoms' charges, and gives any maximum of the density on a bond between two like atoms of a non-metal or metalloid to those atoms.", "Electrons between the atoms, as in an electride, count as an atom's unless the density has a maximum there.", "The values leave out spin–orbit coupling."], "values": {"mean_charges_e": {"Ba": 1.2, "Sr": 1.05, "Mg": 1.09, "Au": -1.97}, "charges_of_unlike_sites_e": {"Au1": -2.21, "Au2": -1.73}, "mean_basin_volumes_Å3": {"Ba": 30.2, "Sr": 33.0, "Mg": 13.3, "Au": 49.0}}, "structure": {"cell": {"a": 4.715, "c": 19.69}, "sites": [["Ba", "1a", 0, 0, 0], ["Ba", "2c", 0, 0, 0.2432], ["Sr", "2d", "1/3", "2/3", 0.4164], ["Mg", "2d", "1/3", "2/3", 0.8773], ["Au", "2d", "1/3", "2/3", 0.1204], ["Au", "2d", "1/3", "2/3", 0.6614]], "relaxed_in": "r²SCAN+rVV10", "starting_structure": "a calculated one from the Alexandria database"}, "ground_state": {"method": "r²SCAN+rVV10", "program": "our DFT code", "energy_above_hull_meV_per_atom": 89, "magnetic_order": "none"}, "run_times": {"this_property": ["Our DFT code, r²SCAN+rVV10 single point with Bader charges (11 atoms, 324 k-points): 13 s on 16 vCPUs (AMD EPYC)."]}}